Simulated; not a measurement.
{"formula": "Cd2TeS", "space_group": "P-4m2", "property": "phonon spectrum", "method": {"name": "harmonic phonons by finite displacements in r²SCAN+rVV10", "program": "The DFT code for the forces and phonopy 4.13 for the interpolation, with our own scripts for the force constants and sums", "known_error": "In our tests of r²SCAN on insulators without moments, the highest optical frequency at Γ, without any longitudinal shift, was typically 1.3% from the measured one (91 crystals) and the entropy at 298 K 1.2% (62), with nine in ten within about 6 and 4%, but one soft polar mode was 30% too low."}, "notes": ["The force constants are from frozen waves at 7 distinct wavevectors, on a superlattice that is at least 12 Å across.", "The LO–TO splitting is from Born charges and ε∞ found by perturbation theory with r²SCAN.", "The optical frequencies at Γ are without the shift of the longitudinal modes.", "The sums over the modes are given whether or not the crystal survives to each temperature, and leave out anharmonicity and thermal expansion.", "An instability between the calculated wavevectors could be missed, as could a weak one to a uniform strain.", "The Debye temperature is that of a Debye spectrum with the same mean frequency, and can lie far from the usual one, which rests on the sound waves.", "The dispersion's lines are in the reciprocal axes of the conventional cell, and run from Γ up to the wave that doubles the primitive cell. A point with * is interpolated, which is least sure for the lowest branches, and can make a real mode imaginary. At ζ = 0 the longitudinal modes have their shift for that direction.", "The values leave out spin–orbit coupling.", "The remaining notes are on the crystal's structure and ground state.", "Without spin–orbit coupling, a narrow gap in r²SCAN+rVV10 of a compound of Sb, Te, Hg or Tl can be too wide as well as too narrow.", "With spin–orbit coupling a gap in r²SCAN+rVV10 is usually too narrow, so it needn't be nearer the real one than the gap without."], "caution": "The crystal's structure or ground state is in some doubt; see the notes after the results.", "structure": {"cell": {"a": 4.388, "c": 6.136}, "sites": [["Cd", "2g", 0, 0.5, 0.2806], ["Te", "1a", 0, 0, 0], ["S", "1c", 0.5, 0.5, 0.5]], "relaxed_in": "r²SCAN+rVV10", "starting_structure": "a calculated one from the Open Quantum Materials Database"}, "values": {"has_imaginary_modes": false, "highest_frequency_cm-1": 275, "optical_frequencies_at_gamma_cm-1": [41, 41, 136, 148, 150, 150, 234, 240, 240], "highest_longitudinal_frequency_at_gamma_cm-1": 272, "frequencies_at_zone_boundary_cm-1": {"Z": [29, 29, 46, 46, 76, 98, 151, 151, 171, 242, 242, 263], "R": [29, 29, 33, 35, 117, 125, 151, 153, 159, 238, 242, 259], "X": [33, 42, 49, 59, 107, 108, 150, 156, 161, 241, 247, 274], "M": [37, 40, 40, 42, 138, 139, 153, 153, 157, 249, 257, 257], "A": [48, 48, 57, 62, 125, 129, 151, 151, 158, 252, 263, 263]}, "dispersion_cm-1": {"(ζ, 0, 0)": {"ζ = 0": [0, 0, 0, 41, 41, 136, 148, 150, 163, 234, 240, 272], "ζ = 1/8*": [14, 19, 33, 42, 47, 133, 148, 151, 164, 235, 240, 273], "ζ = 1/4*": [25, 37, 43, 52, 65, 128, 149, 151, 164, 239, 241, 275], "ζ = 3/8*": [31, 43, 46, 57, 89, 121, 150, 153, 163, 241, 245, 275], "ζ = 1/2": [33, 42, 49, 59, 107, 108, 150, 156, 161, 241, 247, 274]}, "(ζ, ζ, 0)": {"ζ = 0": [0, 0, 0, 41, 41, 136, 148, 150, 163, 234, 240, 272], "ζ = 1/8*": [20, 27, 42, 45, 52, 131, 146, 154, 163, 233, 248, 271], "ζ = 1/4*": [33, 40, 48, 56, 87, 128, 146, 157, 162, 238, 259, 266], "ζ = 3/8*": [36, 43, 45, 48, 121, 134, 150, 158, 158, 245, 260, 260], "ζ = 1/2": [37, 40, 40, 42, 138, 139, 153, 153, 157, 249, 257, 257]}, "(0, 0, ζ)": {"ζ = 0": [0, 0, 0, 41, 41, 136, 150, 150, 163, 240, 240, 262], "ζ = 1/8*": [11, 11, 23, 42, 42, 131, 150, 150, 165, 240, 240, 262], "ζ = 1/4*": [20, 20, 44, 44, 45, 121, 151, 151, 168, 241, 241, 262], "ζ = 3/8*": [26, 26, 45, 45, 65, 107, 151, 151, 170, 242, 242, 263], "ζ = 1/2": [29, 29, 46, 46, 76, 98, 151, 151, 171, 242, 242, 263]}}, "density_of_states": {"bin_width_cm-1": 20, "percent_of_modes": [0, 12, 21, 1, 2, 6, 6, 21, 4, 0, 0, 3, 15, 8]}, "mean_frequency_cm-1": 134, "mean_frequency_by_element_cm-1": {"Cd": 96, "Te": 112, "S": 233}, "debye_temperature_of_the_mean_frequency_K": 258, "widest_gap_cm-1": 62, "branch_groups": [{"branches": 6, "range_cm-1": [0, 139], "kinetic_energy_percent": {"Cd": 74, "Te": 21}}, {"branches": 3, "range_cm-1": [146, 171], "kinetic_energy_percent": {"Te": 57, "Cd": 43}}, {"branches": 3, "range_cm-1": [233, 275], "kinetic_energy_percent": {"S": 90}}], "zero_point_energy_meV_per_atom": 25.0, "vibrational_free_energy_meV_per_atom": {"50 K": 23, "100 K": 16, "200 K": -11, "298 K": -50, "600 K": -212, "1000 K": -486}, "vibrational_entropy_J_per_K_mol_atoms": {"50 K": 8.7, "100 K": 18.7, "200 K": 33.0, "298 K": 42.2, "600 K": 59.3, "1000 K": 71.9}, "isochoric_heat_capacity_J_per_K_mol_atoms": {"50 K": 11.0, "100 K": 17.9, "200 K": 22.6, "298 K": 23.8, "600 K": 24.7, "1000 K": 24.8}, "isochoric_specific_heat_at_298_K_J_per_g_K": 0.248, "mean_on_site_force_constant_N_per_m": {"Cd": 84, "Te": 117, "S": 109}, "rms_displacement_along_one_axis_at_298_K_Å": {"Cd": 0.148, "Te": 0.13, "S": 0.126}, "rms_displacement_along_one_axis_at_0_K_Å": {"Cd": 0.048, "Te": 0.042, "S": 0.055}, "rms_displacement_by_axis_at_298_K_Å": {"Cd": {"c": 0.149, "perpendicular to c": 0.147}, "Te": {"c": 0.126, "perpendicular to c": 0.132}, "S": {"c": 0.133, "perpendicular to c": 0.123}}}, "ground_state": {"method": "r²SCAN+rVV10", "program": "dft", "energy_above_hull_meV_per_atom": 39, "magnetic_order": "none"}, "notes_on_the_results": {"notes": ["The zone's boundary is listed only where a wave doubles the cell. The softest mode there has 62% of its kinetic energy on Cd and 34% on Te, and moves the atoms mostly perpendicular to c.", "The remaining notes are on the crystal's structure and ground state.", "Another structure of this formula, one from Alexandria in space group I-42d, lies 19 meV per atom below the crystal."]}, "run_times": {"this_property": ["r²SCAN+rVV10 single point (4 atoms, 512 k-points): 18 s on 4 vCPUs (AMD EPYC).", "r²SCAN+rVV10 single point, 27 runs: from 11 s (4 atoms, 512 k-points) to 43 s (16 atoms, 128 k-points) on 16 vCPUs (AMD EPYC), summing to 10 min.", "r²SCAN DFPT permittivity and Born charges with their ground state (4 atoms, 245 k-points, 700-point k-mesh for the density and further k-points of its own for the field's response): 52 s on 4 vCPUs (AMD EPYC).", "phonopy, phonon spectrum and thermal properties from given force constants (4 atoms): 1 s on 4 vCPUs (Intel Xeon).", "phonopy, phonon density of states from given force constants (4 atoms): 1 s on 4 vCPUs (Intel Xeon).", "phonopy, phonon dispersion from given force constants (4 atoms): 1 s on 4 vCPUs (Intel Xeon).", "Together these used 2.8 vCPU-hours."]}}